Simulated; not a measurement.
{"formula": "Sc3CrC3", "space_group": "Cmcm", "property": "electric field gradients and quadrupole couplings", "method": {"name": "r²SCAN", "program": "dft", "known_error": "In our tests on 74 crystals, none a known magnet or with a U, 83 quadrupole couplings lay typically 10% from the measured ones, but small ones can be far off, and in four salts with nearly degenerate d orbitals Fe's Mössbauer splittings were mostly 1.6 to 3 times too large."}, "notes": ["The gradients are for atoms at rest. Vzz is the tensor's principal value of largest size. A coupling is the size of eQVzz/h, for the isotope's tabulated quadrupole moment Q (Stone, IAEA, INDC(NDS)-0833, 2021). A site's number counts its element's sites in the structure's order.", "The gradients are those of the magnetic state, whose order, uneven filling of the orbitals or slight distortion can give a site a gradient or an asymmetry that the structure's symmetry forbids. Where it makes a site's atoms differ, the largest is given. An NQR line leaves out the hyperfine field of that order, which would split it.", "The remaining notes are on the crystal's structure and ground state.", "r²SCAN puts the magnetic metals Cr, Fe and Co too low in energy beside many of their compounds, so one that has been made can seem unstable, most of all where that element is among its competing phases."], "caution": "Some of these results are doubtful; see the notes after them.", "values": {"sites": {"Sc1": {"Vzz_1e21_V_per_m2": 1.55, "asymmetry": 0.64, "Vzz_axis": "along b (towards a neighbouring C)", "isotope": "45Sc", "quadrupole_coupling_size_MHz": 8.22, "highest_NQR_line_MHz": 1.69}, "Sc2": {"Vzz_1e21_V_per_m2": -2.49, "asymmetry": 0.78, "Vzz_axis": "along c (towards a neighbouring C)", "isotope": "45Sc", "quadrupole_coupling_size_MHz": 13.2, "highest_NQR_line_MHz": 2.65}, "Cr": {"Vzz_1e21_V_per_m2": -9.49, "asymmetry": 0.93, "isotope": "53Cr", "quadrupole_coupling_size_MHz": 34.4, "highest_NQR_line_MHz": 19.5}, "C1": {"Vzz_1e21_V_per_m2": 1.82, "asymmetry": 0.8}, "C2": {"Vzz_1e21_V_per_m2": -1.85, "asymmetry": 0.08}}}, "structure": {"cell": {"a": 8.172, "b": 9.719, "c": 4.714}, "sites": [["Sc", "4c", 0, 0.1101, 0.25], ["Sc", "8g", 0.2187, 0.3816, 0.25], ["Cr", "4c", 0, 0.6918, 0.25], ["C", "4c", 0, 0.8775, 0.25], ["C", "8g", 0.207, 0.622, 0.25]], "relaxed_in": "r²SCAN", "starting_structure": "a calculated one from the Alexandria database"}, "ground_state": {"method": "r²SCAN", "program": "dft", "energy_above_hull_meV_per_atom": 20, "magnetic_order": "ferromagnetic", "kind_of_order_is_decided_in_this_method": false}, "notes_on_the_results": {"notes": ["At Cr, C1 and C2, a coarser mesh of k-points may change the gradient by up to a quarter, or by 0.04 × 10²¹ V/m² where it is small.", "Where the asymmetry is near 1, Vzz's sign and axis say little.", "The remaining notes are on the crystal's structure and ground state.", "The magnetic order is undecided, since the lowest states are too close to rank with confidence. DFT often gives a metal weak moments that the real one lacks, so this one's may not be real."]}, "run_times": {"this_property": ["r²SCAN single point with electric field gradients, 2 runs (14 atoms, spin-polarised): 34 s (512 k-points) and 64 s (1,000 k-points) on 16 vCPUs (AMD EPYC)."]}}